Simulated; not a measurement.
{"formula": "Mg6Ir11B5", "space_group": "Pmm2", "property": "Mössbauer parameters", "of": {"nucleus": "193Ir"}, "method": {"name": "r²SCAN", "program": "dft", "known_error": "These runs use's own PAW data, which differ from the ground state's."}, "notes": ["Spin–orbit coupling is left out, which can move the gradients at and beside Ir. In our tests it moved some heavy elements' by next to nothing, and Bi's in Bi₂Se₃ by over half.", "Where the asymmetry is near 1, the signs and Vzz's axis say little."], "caution": "Some of these results are doubtful; see the notes after them.", "values": {"sites": {"Ir1": {"isomer_shift_mm_per_s": 0.39, "quadrupole_splitting_mm_per_s": -1.23, "Vzz_1e21_V_per_m2": -7.94, "asymmetry": 0.06, "Vzz_axis": "along c"}, "Ir2": {"isomer_shift_mm_per_s": -0.12, "quadrupole_splitting_mm_per_s": 2.15, "Vzz_1e21_V_per_m2": 12.6, "asymmetry": 0.81, "Vzz_axis": "at 70° to its shortest bond (to B)"}, "Ir3": {"isomer_shift_mm_per_s": -0.16, "quadrupole_splitting_mm_per_s": 2.24, "Vzz_1e21_V_per_m2": 13.5, "asymmetry": 0.68, "Vzz_axis": "at 68° to its shortest bond (to B)"}, "Ir4": {"isomer_shift_mm_per_s": -0.47, "quadrupole_splitting_mm_per_s": 1.88, "Vzz_1e21_V_per_m2": 12.1, "asymmetry": 0.19, "Vzz_axis": "along b"}, "Ir5": {"isomer_shift_mm_per_s": -0.41, "quadrupole_splitting_mm_per_s": 2.05, "Vzz_1e21_V_per_m2": 13.2, "asymmetry": 0.23, "Vzz_axis": "along c"}, "Ir6": {"isomer_shift_mm_per_s": 0.14, "quadrupole_splitting_mm_per_s": -2.58, "Vzz_1e21_V_per_m2": -15.0, "asymmetry": 0.87, "Vzz_axis": "along b"}}, "mean_isomer_shift_mm_per_s": -0.15}, "structure": {"cell": {"a": 2.911, "b": 11.421, "c": 8.58}, "sites": [["Mg", "1a", 0, 0, 0], ["Mg", "1a", 0, 0, 0.3084], ["Mg", "1a", 0, 0, 0.6505], ["Mg", "1b", 0, 0.5, 0.1561], ["Mg", "2g", 0, 0.2994, 0.6513], ["Ir", "1d", 0.5, 0.5, 0.645], ["Ir", "2h", 0.5, 0.1463, 0.8276], ["Ir", "2h", 0.5, 0.1485, 0.4771], ["Ir", "2h", 0.5, 0.1915, 0.1542], ["Ir", "2h", 0.5, 0.3774, 0.9296], ["Ir", "2h", 0.5, 0.3822, 0.3817], ["B", "1b", 0, 0.5, 0.8243], ["B", "2g", 0, 0.2325, 0.9706], ["B", "2g", 0, 0.2474, 0.341]], "relaxed_in": "r²SCAN", "starting_structure": "a guess, made by putting other elements into another crystal's structure, and relaxing or resizing it with learned potentials"}, "ground_state": {"method": "r²SCAN", "program": "dft", "energy_above_hull_meV_per_atom": 3, "magnetic_order": "none"}, "notes_on_the_results": {"notes": ["The parameters are for atoms at rest. Velocities are for the γ ray of 73 keV. The splitting has the sign of eQVzz, for the ground level's tabulated quadrupole moment Q of +751 mb (Stone, IAEA, INDC(NDS)-0833, 2021). A site's number counts its element's sites in the structure's order.", "At Ir1, a coarser mesh of k-points changes the quadrupole splitting by 0.23 mm/s.", "At Ir2, a coarser mesh of k-points changes the quadrupole splitting by 0.27 mm/s.", "At Ir3, a coarser mesh of k-points changes the quadrupole splitting by 0.31 mm/s.", "At Ir6, a coarser mesh of k-points changes the quadrupole splitting by 0.25 mm/s.", "By Löwdin's projections in the DFT code, Ir3's d orbitals hold 8.31 electrons, and dxy + dx²−y² − (dxz + dyz)/2 − dz² is −0.20, with z along the axis of Vzz; Ir5's d orbitals hold 8.02 electrons, and dxy + dx²−y² − (dxz + dyz)/2 − dz² is −0.33, with z along the axis of Vzz; Ir6's d orbitals hold 8.08 electrons, and dxy + dx²−y² − (dxz + dyz)/2 − dz² is +0.20, with z along the axis of Vzz. These counts move charge from anions to cations, so they compare only between sites with like neighbours, and to about 0.03 electron. A positive imbalance makes Vzz more positive, but uneven p orbitals, which aren't counted, often outweigh it.", "The isomer shift is against Ir metal, from the density at the nucleus by a straight line that is fitted to the measured shifts of 7 sites. So few sites make the known error itself unsure, and five of them are complex ions, which we calculated in salts of our own choice."]}, "run_times": {"this_property": ["r²SCAN single point with electric field gradients (22 atoms, 640 k-points): 4.0 min on 4 vCPUs (Intel Xeon).", "r²SCAN single point with electric field gradients on a coarser k-mesh as a check (22 atoms, 288 k-points): 2.6 min on 4 vCPUs (Intel Xeon).", "r²SCAN single point (22 atoms, 288 k-points): 57 s on 16 vCPUs (Intel Xeon).", "Together these used 42 vCPU-minutes."]}}